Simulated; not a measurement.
{"formula": "YZrPt2", "space_group": "P2_1/m", "property": "electric field gradients and quadrupole couplings", "method": {"name": "r²SCAN", "program": "dft", "known_error": "These runs use's own PAW data, which differ from the ground state's."}, "notes": ["The gradients are for atoms at rest. Vzz is the tensor's principal value of largest size. A coupling is the size of eQVzz/h, for the isotope's tabulated quadrupole moment Q (Stone, IAEA, INDC(NDS)-0833, 2021). A site's number counts its element's sites in the structure's order.", "Spin–orbit coupling is left out, which can move the gradients at and beside Pt. In our tests it moved some heavy elements' by next to nothing, and Bi's in Bi₂Se₃ by over half."], "caution": "Some of these results are doubtful; see the notes after them.", "structure": {"cell": {"a": 5.476, "b": 4.404, "c": 7.223, "beta": 108.73}, "sites": [["Y", "2e", 0.2253, 0.25, 0.4297], ["Zr", "2e", 0.2148, 0.25, 0.9326], ["Pt", "2e", 0.6713, 0.25, 0.2665], ["Pt", "2e", 0.6892, 0.25, 0.8209]], "relaxed_in": "r²SCAN", "starting_structure": "a calculated one from the Alexandria database"}, "values": {"sites": {"Y": {"Vzz_1e21_V_per_m2": 1.66, "asymmetry": 0.71}, "Zr": {"Vzz_1e21_V_per_m2": 2.35, "asymmetry": 0.8, "isotope": "91Zr", "quadrupole_coupling_size_MHz": 9.98, "highest_NQR_line_MHz": 2.73}, "Pt1": {"Vzz_1e21_V_per_m2": 15.4, "asymmetry": 0.96, "Vzz_axis": "at 58° to its shortest bond (to Zr)"}, "Pt2": {"Vzz_1e21_V_per_m2": 16.2, "asymmetry": 0.15, "Vzz_axis": "along c"}}}, "ground_state": {"method": "r²SCAN", "program": "dft", "energy_above_hull_meV_per_atom": 21, "magnetic_order": "none"}, "notes_on_the_results": {"notes": ["By Löwdin's projections in the DFT code, Pt1's d orbitals hold 9.00 electrons, and dxy + dx²−y² − (dxz + dyz)/2 − dz² is −0.05, with z along the axis of Vzz; Pt2's d orbitals hold 8.97 electrons, and dxy + dx²−y² − (dxz + dyz)/2 − dz² is −0.07, with z along the axis of Vzz. These counts move charge from anions to cations, so they compare only between sites with like neighbours, and to about 0.03 electron. A positive imbalance makes Vzz more positive, but uneven p orbitals, which aren't counted, often outweigh it.", "The gradient at Pt1 and Pt2 is what is left of large parts that cancel.", "At Y and Zr, a coarser mesh of k-points may change the gradient by up to a quarter, or by 0.04 × 10²¹ V/m² where it is small.", "We haven't compared a gradient at Pt1 and Pt2 with measurement, so the known error doesn't cover it.", "Where the asymmetry is near 1, Vzz's sign and axis say little."]}, "run_times": {"this_property": ["r²SCAN single point with electric field gradients (8 atoms, 2,448 k-points): 33 s on 16 vCPUs (Intel Xeon).", "r²SCAN single point with electric field gradients on a coarser k-mesh as a check (8 atoms, 1,080 k-points): 1.8 min on 4 vCPUs (Intel Xeon).", "r²SCAN single point (8 atoms, 560 k-points): 11 s on 16 vCPUs (AMD EPYC).", "Together these used 19 vCPU-minutes."]}}